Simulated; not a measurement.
{"formula": "Np2Ir3Zn", "space_group": "R-3m", "property": "relaxed structure and formation energy", "method": {"name": "r²SCAN", "program": "dft", "known_error": "On compounds of Pa to Cm in our tests, with or without rVV10, it missed over 50 measured formation enthalpies by 0.07 to 0.08 eV per atom and 147 volumes by 2.2% on average."}, "notes": ["A learned potential took the relaxation's first steps, and DFT finished it. No distortion of lower symmetry was looked for, except any that an order of spins or orbitals brings, so the crystal may be unstable against one.", "The values with spin–orbit coupling rest on a further run, with no atom moved and the spins started along c. All the others leave it out. With Pa to Cm we haven't tested the coupling's effect on the formation energy against measurement, and it can differ much between functionals and between programs.", "The hull is built from a list of measured and predicted phases of these elements, in the same method. Most of those were relaxed by a learned potential and then loosely by DFT, which in a few left the potential's cell as it was.", "In our tests the cohesive energies of 22 transition metals missed by 0.4 eV per atom on average, and a compound carries its elements' errors in proportion.", "In our tests the cohesive energies of Th to Cm missed by up to 1 eV per atom.", "The states at the Fermi level are averaged over about 0.1 eV.", "Our list of phases has no other structure of this formula, so none was compared.", "A partly filled 5f shell has several states in r²SCAN, and a calculation can end in one that is up to 0.1 eV per atom above the lowest, with another gap and another ranking of the magnetic orders. In our tests, r²SCAN's volumes for metals with moments on uranium, plutonium or americium ran from 6% too small to 15% too large.", "The moments on neptunium are the spins alone, without the orbital moment, which opposes the spin and is usually as large or larger. The real moments on neptunium, and their order, may be quite different, and in many such metals they vanish.", "Neptunium has no stable isotope, so this crystal is radioactive.", "DFT can miss strong correlation in the 5f bands of neptunium, so the real states at the Fermi level may be quite different.", "r²SCAN can give a metal moments that are too large, or that the real one lacks, and can choose the wrong order."], "values": {"formation_energy_eV_per_atom": -0.703, "energy_above_hull_meV_per_atom": 0, "cohesive_energy_eV_per_atom": 5.96, "band_gap_eV": 0.0, "states_at_fermi_level_per_eV_per_atom": 0.78, "unenhanced_sommerfeld_coefficient_mJ_per_K2_per_mol_of_atoms": 1.84, "density_g_per_cm3": 17.27, "volume_Å3_per_atom": 17.88, "magnetic_order": "ferromagnetic", "kind_of_order_is_decided_in_this_method": true, "net_moment_μB_per_formula_unit": 7.23, "formation_energy_with_spin_orbit_eV_per_atom": -0.694, "band_gap_with_spin_orbit_eV": 0.0, "states_at_fermi_level_with_spin_orbit_per_eV_per_atom": 0.87, "dimensions_of_bonding": 3, "is_polar": false, "nearest_neighbours_Å": {"Ir–Zn": 2.58, "Np–Ir": 2.98}, "neighbours": {"Np": "9 Ir (3 at 2.98 and 6 at 3.16 Å), 4 Np (1 at 3.07 and 3 at 3.34 Å) and 3 Zn at 3.23 Å", "Ir": "2 Zn at 2.58 Å, 4 Ir at 2.77 Å and 6 Np (2 at 2.98 and 4 at 3.16 Å) [icosahedron]", "Zn": "6 Ir at 2.58 Å and 6 Np at 3.23 Å [icosahedron]"}, "lowest_mixture_of_other_formulas": [{"formula": "NpIr2", "space_group": "Fd-3m", "share_of_atoms": 0.5, "formation_energy_eV_per_atom": -0.718, "structure_is_from": "the Materials Project"}, {"formula": "NpIrZn", "space_group": "Pnma", "share_of_atoms": 0.5, "formation_energy_eV_per_atom": -0.647, "structure_is_from": "Alexandria"}], "energy_above_that_mixture_meV_per_atom": -20}, "structure": {"cell": {"a": 5.533, "c": 12.143}, "sites": [["Np", "6c", 0, 0, 0.3736], ["Ir", "9d", 0.5, 0, 0.5], ["Zn", "3a", 0, 0, 0]], "relaxed_in": "r²SCAN", "before_relaxation": {"source": "a calculated one from the Alexandria database", "space_group": "R-3m", "cell": {"a": 5.553, "c": 11.914}, "sites": [["Np", "6c", 0, 0, 0.378], ["Ir", "9d", 0.5, 0, 0.5], ["Zn", "3a", 0, 0, 0]]}}, "notes_on_the_results": {"notes": ["The formation energy is relative to α-Np, fcc Ir and hcp Zn.", "The relaxed crystal is itself among the listed phases, one from Alexandria."]}, "run_times": {"relaxation_and_ground_state": ["The learned potential PET-OMat, first guess at the structure, which DFT may not use (6 atoms): 11 s on 4 vCPUs (AMD EPYC).", "r²SCAN single point, 8 runs (spin-polarised): from 22 s (6 atoms, 80 k-points) to 2.2 min (6 atoms, 1,024 k-points) on 4 vCPUs (Intel Xeon), summing to 9.0 min.", "r²SCAN single point, 7 runs (spin-polarised): from 31 s (12 atoms, 256 k-points, light settings) to 4.2 min (12 atoms, 420 k-points) on 16 vCPUs, summing to 11 min.", "r²SCAN relaxation, 2 runs (spin-polarised): 85 s (6 atoms, 500 k-points, 7 steps) and 5.5 min (12 atoms, 168 k-points, 6 steps) on 16 vCPUs (Intel Xeon).", "r²SCAN single point with band energies (6 atoms, 1,024 k-points, bands at 247 k-points, spin-polarised): 73 s on 16 vCPUs (Intel Xeon).", "r²SCAN single point with density of states (6 atoms, 243 k-points, 1,944-point k-mesh for the density of states, spin-polarised): 20 s on 16 vCPUs (Intel Xeon).", "r²SCAN+SOC single point with density of states (6 atoms, 243 k-points, 1,944-point k-mesh for the density of states): 2.0 min on 16 vCPUs (Intel Xeon).", "Together these used 6.4 vCPU-hours."]}}